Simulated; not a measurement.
{"formula": "Mg7Ag2Au2", "space_group": "Imm2", "property": "optical response and colour of a metal", "method": {"name": "r²SCAN", "program": "dft", "known_error": "In our tests on 21 metals, its reflectance near 633 nm missed the measured one by 4 percentage points in the median, but by 19 to 28 in copper, TiN and AuAl₂, and in an earlier test by 38 in VN."}, "notes": ["The spectrum is that of independent particles, without local fields or spin–orbit coupling. The free electrons' damping isn't calculated, but taken as 0.1 eV. The transitions between bands are smeared by 0.1 eV, and their lifetimes, which would smooth peaks and dips, are left out.", "A reflectance is a flat surface's at normal incidence, and the colour is that of its mirror reflection in daylight. They and ε are means over polarisations. The film is free-standing and has that mean ε, and the sunlight is AM1.5G. The sphere is far smaller than the wavelength, and a value for a range is a mean over photon energy. The dip is the lowest clear local minimum from 390 to 750 nm, and its place is only rough.", "The lowest plasmon is taken as the first energy at which ε₁ rises through zero with an ε₂ under 2, or under 5 if that zero is sharp. The strongest peak of energy loss can lie far higher. Over 8 eV ε₁ often grazes zero, so the plasmon can be many eV wide, and another zero could have counted. Its energy hasn't been tested against measurement."], "values": {"unscreened_plasma_energy_of_free_electrons_eV": 5.86, "least_unscreened_plasma_energy_over_polarisations_eV": 5.25, "polarisation_of_plasmon_and_onset": "along a", "lowest_plasmon_eV": 9.27, "interband_onset_eV": null, "reflectance_percent": {"450 nm": 70, "550 nm": 72, "633 nm": 71, "650 nm": 72}, "permittivity_at_633_nm": {"ε1": -13, "ε2": 15}, "dip_in_reflectance": {"wavelength_nm": 610, "reflectance_percent": 69}, "interband_ε2": {"0.5 eV": 138, "0.75 eV": 75, "1 eV": 41, "1.25 eV": 25, "1.5 eV": 19, "2 eV": 15, "3 eV": 7.8, "5 eV": 2.2}, "plasmonic_quality_−ε1/ε2_at_633_nm": 0.89, "colour_CIELAB": {"L*": 87, "a*": -2, "b*": 0, "C*": 2}, "sunlight_absorbed_by_an_opaque_piece_percent": 22, "daylight_through_a_10_nm_film_percent": 24, "width_of_hyperbolic_range_eV": 0.0, "absorption_of_a_small_sphere_in_water_um2_per_um3": {"400 to 700 nm": 15, "700 to 1350 nm": 2.8}, "mean_interband_ε2_from_800_to_2500_nm": 53}, "structure": {"cell": {"a": 4.505, "b": 12.393, "c": 7.522}, "sites": [["Mg", "2a", 0, 0, 0], ["Mg", "4d", 0, 0.1393, 0.3455], ["Mg", "4d", 0, 0.3346, 0.5741], ["Mg", "4d", 0, 0.3588, 0.1522], ["Ag", "2a", 0, 0, 0.6323], ["Ag", "2b", 0, 0.5, 0.8342], ["Au", "4d", 0, 0.2057, 0.8711]], "relaxed_in": "r²SCAN", "starting_structure": "a calculated one from the Alexandria database"}, "ground_state": {"method": "r²SCAN", "program": "dft", "energy_above_hull_meV_per_atom": 25, "magnetic_order": "none"}, "notes_on_the_results": {"notes": ["The free electrons' plasma energy is 5.86 eV (6.7 along a, 5.3 along b and 5.6 along c). The plasmon is given for light polarised along a, where the crystal conducts best. With the transitions between bands, the lowest plasmon lies at 9.27 eV, where that polarisation's ε₁ rises through zero and ε₂, with the free electrons' part, is 1.3.", "For light polarised along a, the ε₂ of the transitions between bands is already over 1 at 0.3 eV, the lowest energy that is looked at, so no onset is given. A clear window, in which it stays under 1 just above the plasmon, is looked for only where the plasmon lies under 5 eV.", "At 633 nm, depending on the polarisation, it reflects 70% along a, 73% along b and 68% along c, a contrast of 4 points by the unrounded values.", "Between 0.5 and 5 eV, a small sphere of it in water absorbs with its most prominent peak at 4.64 eV, where its cross-section for each volume is 233 μm² per μm³ and ε is −3.5 + 2.1i for the polarisation that absorbs most. The sphere's plasmon needs ε₁ near −3.5 and a small ε₂."]}, "run_times": {"this_property": ["r²SCAN single point with independent-particle optics (11 atoms, 300 k-points, 150-point k-mesh for the optics, 136 bands, k·p interpolation between the k-points): 98 s on 4 vCPUs (AMD EPYC)."]}}